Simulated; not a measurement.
{"formula": "NiGeSe", "space_group": "Pca2_1", "property": "Bader charges", "method": {"name": "r²SCAN, with Bader's analysis of the density", "program": "our DFT code", "known_error": "In our tests on over 100 crystals, our DFT code's and VASP's mean charges of an element differed by 0.01 e in the median, and by about 0.3 e at most, in perchlorates, where our DFT code's match a calculation with all the electrons."}, "notes": ["A Bader charge is not an oxidation state: in a salt it's usually smaller, and in an alloy it also counts how the atoms share the space.", "Our own script averages the atoms' charges, and gives any maximum of the density on a bond between two like atoms of a non-metal or metalloid to those atoms.", "Electrons between the atoms, as in an electride, count as an atom's unless the density has a maximum there."], "caution": "The crystal's structure or ground state is in some doubt; see the notes after the results.", "values": {"mean_charges_e": {"Ni": 0.06, "Ge": 0.43, "Se": -0.49}, "mean_basin_volumes_Å3": {"Ni": 12.3, "Ge": 16.2, "Se": 20.3}}, "structure": {"cell": {"a": 5.794, "b": 5.831, "c": 5.774}, "sites": [["Ni", "4a", 0.0022, 0.25, 0], ["Ge", "4a", 0.124, 0.3786, 0.3763], ["Se", "4a", 0.1224, 0.868, 0.1217]], "relaxed_in": "r²SCAN", "starting_structure": "a calculated one, made by putting other elements into a structure from the Materials Project or the Crystallography Open Database and relaxing it with the learned potential PET-OMat"}, "ground_state": {"method": "r²SCAN", "program": "our DFT code", "energy_above_hull_meV_per_atom": 22, "magnetic_order": "none"}, "notes_on_the_results": {"notes": ["The remaining notes are on the crystal's structure and ground state.", "The crystal lies 22 meV per atom above another structure of this formula, one from OQMD in space group P2_1/c.", "The ground state's bands, in r²SCAN, touch or overlap only slightly, and that functional can close a real gap."]}, "run_times": {"this_property": ["Our DFT code, r²SCAN single point with Bader charges (12 atoms, 432 k-points): 2.1 min on 4 vCPUs (Intel Xeon)."]}}